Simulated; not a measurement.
{"formula": "Ag6Cu6Sb4TeSe12", "space_group": "I-43m", "property": "relaxed structure and formation energy", "method": {"name": "r²SCAN+rVV10", "program": "dft"}, "notes": ["A learned potential took the relaxation's first steps, and DFT finished it. No distortion of lower symmetry was looked for, except any that an order of spins or orbitals brings, so the crystal may be unstable against one.", "The values with spin–orbit coupling rest on a further run, with no atom moved. All the others leave it out.", "The hull is built from a list of measured and predicted phases of these elements, in the same method. Most of those were relaxed by a learned potential and then loosely by DFT, which in a few left the potential's cell as it was.", "In our tests the cohesive energies of 22 transition metals missed by 0.4 eV per atom on average, and a compound carries its elements' errors in proportion.", "The states at the Fermi level are averaged over about 0.1 eV.", "Our list of phases has no other structure of this formula, so none was compared."], "values": {"formation_energy_eV_per_atom": -0.106, "energy_above_hull_meV_per_atom": 93, "cohesive_energy_eV_per_atom": 3.21, "band_gap_eV": 0.0, "states_at_fermi_level_per_eV_per_atom": 0.82, "unenhanced_sommerfeld_coefficient_mJ_per_K2_per_mol_of_atoms": 1.94, "density_g_per_cm3": 5.94, "volume_Å3_per_atom": 24.99, "magnetic_order": "none", "formation_energy_with_spin_orbit_eV_per_atom": -0.102, "band_gap_with_spin_orbit_eV": 0.0, "states_at_fermi_level_with_spin_orbit_per_eV_per_atom": 0.74, "dimensions_of_bonding": 3, "is_polar": false, "nearest_neighbours_Å": {"Cu–Se": 2.32, "Cu–Te": 2.52, "Sb–Se": 2.58, "Ag–Se": 2.62}, "neighbours": {"Ag": "4 Se at 2.62 Å [AgSe₄ tetrahedron]", "Cu": "2 Se at 2.32 Å and 1 Te at 2.52 Å [distorted CuSe₂Te trigonal plane]", "Sb": "3 Se at 2.58 Å [SbSe₃ trigonal pyramid]", "Te": "6 Cu at 2.52 Å", "Se": "1 Cu at 2.32 Å, 1 Sb at 2.58 Å and 2 Ag at 2.62 Å"}, "shortest_distances_of_other_pairs_Å": {"Cu–Cu": 3.57, "Cu–Sb": 3.83}, "lowest_mixture_of_other_formulas": [{"formula": "AgSbSe2", "space_group": "C2/c", "share_of_atoms": 0.552, "formation_energy_eV_per_atom": -0.231, "structure_is_by_analogy": true}, {"formula": "Cu3Se2", "space_group": "P-42_1m", "share_of_atoms": 0.345, "formation_energy_eV_per_atom": -0.182, "structure_is_from": "the Materials Project"}, {"formula": "Ag2Te", "space_group": "P2_1/c", "share_of_atoms": 0.103, "formation_energy_eV_per_atom": -0.081, "structure_is_from": "the Materials Project"}], "energy_above_that_mixture_meV_per_atom": 93}, "structure": {"cell": {"a": 11.317}, "sites": [["Ag", "12d", 0.25, 0.5, 0], ["Cu", "12e", 0.223, 0, 0], ["Sb", "8c", 0.2388, 0.2388, 0.2388], ["Te", "2a", 0, 0, 0], ["Se", "24g", 0.113, 0.113, 0.6487]], "relaxed_in": "r²SCAN+rVV10", "before_relaxation": {"source": "a calculated one from the Open Quantum Materials Database", "space_group": "I-43m", "cell": {"a": 11.512}, "sites": [["Ag", "12d", 0.25, 0.5, 0], ["Cu", "12e", 0.2232, 0, 0], ["Sb", "8c", 0.2407, 0.2407, 0.2407], ["Te", "2a", 0, 0, 0], ["Se", "24g", 0.1129, 0.1129, 0.6483]]}}, "notes_on_the_results": {"notes": ["Through its 4 Se, Ag shares corners with 4 Ag (Ag–Se–Ag 99°), 4 Cu and 4 Sb. Through its 1 Te and 2 Se, Cu shares corners with 4 Ag, 5 Cu (Cu–Te–Cu 90 to 180°) and 2 Sb. Through its 3 Se, Sb shares corners with 6 Ag and 3 Cu.", "The formation energy is relative to fcc Ag, fcc Cu, rhombohedral Sb, trigonal Te and trigonal Se.", "No lower state came from starting with parallel or opposed spins.", "Its Fermi level lies about 0.3 eV below a gap of about 1.3 eV, with 2 holes between them for every 29 atoms."], "on_the_method": {"known_error": "On compounds with a large volume per atom in our tests, it missed measured formation enthalpies by 0.06 eV per atom and volumes by 1.7% on average. Its competing phases and elements may have used any of our builds. Put on one zero, their energies agreed within 0.13 meV per atom in nine of ten, but about one magnetic run in fifty ended in another state."}}, "run_times": {"relaxation_and_ground_state": ["The learned potential PET-MAD, first guess at the structure, which DFT may not use (29 atoms): 9 s on 4 vCPUs (Intel Xeon).", "r²SCAN+rVV10 single point, 11 runs: from 23 s (29 atoms, 5×5×5 k-mesh) to 3.6 min (58 atoms, 32 k-points, spin-polarised, light settings) on 16 vCPUs (Intel Xeon), summing to 14 min.", "r²SCAN+rVV10 relaxation (29 atoms, 4×4×4 k-mesh, 6 steps): 35 s on 16 vCPUs (Intel Xeon).", "r²SCAN+rVV10 single point with band energies (29 atoms, 4×4×4 k-mesh, bands at 32 k-points): 48 s on 16 vCPUs (Intel Xeon).", "r²SCAN+rVV10 single point with density of states (29 atoms, 3×3×3 k-mesh, 6×6×6 k-mesh for the density of states): 26 s on 16 vCPUs (Intel Xeon).", "r²SCAN+rVV10+SOC single point with density of states (29 atoms, 3×3×3 k-mesh, 6×6×6 k-mesh for the density of states): 3.8 min on 16 vCPUs (Intel Xeon).", "Together these used 5.2 vCPU-hours."]}}